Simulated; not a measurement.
{"material": "amorphous SiO₂/largely crystalline HfO₂ with an oxide layer of 50% Ho and 50% Tl", "family": "dipole layers between amorphous silica and largely crystalline hafnia", "design": {"dopant": "Ho", "codopant": "Tl", "share": 50}, "added_cations_1e14_per_cm2": {"Ho": 3.63, "Tl": 3.63}, "method": "Learned potentials made this structure. NEP89 quenched the two films, and PET-MAD relaxed them, and then, with every mass set to 25 u, melted the middle of the stack at 5000 K, held it at 3200 K for 4.5 ps, cooled it to 1400 K in 9 ps and then to 100 K, and relaxed it. r²SCAN in our DFT code at 500 eV (PAW, Γ point, dipole correction) then relaxed it for up to 12 steps, towards 0.12 eV/Å. Atoms tagged 0 stayed where the potentials put them, and those tagged 2 moved as one body. The undoped stacks' and crystalline oxides' values were calculated beforehand in our DFT code, with the same PAW files. A threshold shift is the vacuum step of a blank, which is the same stack with a layer of HfO₂, less this stack's. The learned potential is poor for open 4f shells, so it melted Y in place of Ho, and only the DFT relaxation tells the two apart. There Ho is trivalent, with its 4f electrons held in the core, so their levels are left out of the gap.", "check_against_measurements": "This method missed its check: for six elements, differences between mean shifts were 0.32 V off, where 0.25 was allowed and predicting no change gives 0.44. That supports a large change's direction, and not its size. The other quantities are unchecked. No measured shift was compared for Ho. No measured shift was compared for Tl.", "limits": "There is no silicon channel, gate metal or fixed charge, and the layer was put at the interface by hand. The potentials have no explicit long-range electrostatics. PET-MAD's energies favour large dipoles more than r²SCAN's do, so it probably exaggerates differences between layers. The slab's free faces can set its gap. The melt's height is fixed by an assumed volume for each oxide, which the added thickness mostly repeats.", "note": "This is one small glass. Its step scatters from glass to glass by 0.6 to 1.2 V, depending on the layer, so only the mean of many is a prediction. A state's shares are as our DFT code divides it among the atoms, and another division would give other shares.", "caution": "Some of these results are doubtful; see the notes after them.", "zero_of_the_shifts": "The blank only adds HfO₂ to HfO₂, which should shift nothing, yet its vacuum step lies 0.26 ± 0.05 V from that of the stack with no layer, for an unknown cause. So the zero of these shifts is unsure by about that much, and those from the blank were mostly more negative than the measured ones.", "threshold_shift_of_all_cells_V": {"mean": -0.807, "standard_error": 0.076, "cells": 126, "mean_from_the_stack_with_no_layer": -0.536}, "r2SCAN": {"vacuum_step_hafnia_less_silica_eV": -1.111, "slab_gap_eV": 3.437, "highest_filled_state_shares": {"O": 0.6, "Si": 0.01, "Hf": 0.02, "Ho": 0.01, "Tl": 0.37}, "lowest_empty_state_shares": {"O": 0.34, "Si": 0.01, "Hf": 0.11, "Ho": 0.03, "Tl": 0.5}, "threshold_shift_V": -0.533, "largest_force_left_eV_per_angstrom": 0.103, "dopants": {"Ho": {"effective_coordination_number": 4.72, "oxygen_bond_angstrom": 2.21, "share_of_its_oxygens_on_Si": 0.4, "share_of_its_oxygens_on_Hf": 0.53}, "Tl": {"effective_coordination_number": 3.18, "oxygen_bond_angstrom": 2.612, "share_of_its_oxygens_on_Si": 0.31, "share_of_its_oxygens_on_Hf": 0.77}}, "Si_O_Si_bridges": 45, "oxygens_on_one_Si": 7, "O_O_bonds": 0}, "structure_from_the_learned_potentials": {"cell_angstrom": [10.5, 10.5, 29.0], "elements": "O Si Si O O Si Si O O Si O O Si O O O O O Si O O O O O O O O O Si O O Si O O O Si Si O O O Si O O O Si O O Si O O Si Si Si O Si O O O O Si O O Si Si Si O Si Si O O O O O O Hf O Hf Hf O O O O Hf Hf O Hf O O O O O O Hf Hf O O Hf Hf O O Hf O O Hf Hf O O O O Hf Hf O O Hf O O Hf O O O O O Hf O O Hf O Hf O Hf O O O O Hf O O O Hf O O O O Hf O O Ho Ho Ho Tl O Tl Tl O Ho O O Tl O O", "tags": "0111010000010110100011110101010100000000111101111010001110010101110110011122112221212211122212112211221222211112112111221212121112222212112211211111111111111111", "positions_angstrom": [[0.079, 10.281, 7.634], [7.344, 4.669, 15.514], [7.031, 5.651, 10.195], [1.002, 3.622, 9.772], [1.404, 2.57, 7.43], [6.504, 3.631, 8.961], [5.028, 10.358, 6.999], [2.867, 2.865, 5.32], [10.083, 4.404, 7.654], [9.795, 4.608, 6.043], [2.537, 8.238, 8.403], [5.401, 2.647, 9.614], [1.362, 2.436, 5.809], [8.979, 8.749, 11.878], [4.63, 0.415, 10.906], [9.0, 10.304, 5.475], [8.059, 6.888, 10.219], [5.268, 10.115, 8.578], [1.043, 3.939, 8.23], [8.203, 4.44, 5.691], [8.675, 9.166, 9.152], [5.86, 6.1, 11.248], [0.583, 2.404, 11.93], [0.529, 8.662, 10.304], [4.459, 1.349, 6.695], [8.899, 1.229, 12.552], [0.972, 0.906, 5.419], [4.516, 8.204, 10.236], [0.024, 10.211, 5.997], [1.692, 4.71, 12.036], [4.045, 9.175, 6.466], [4.648, 2.063, 10.965], [6.815, 3.069, 7.474], [0.403, 8.743, 5.476], [2.076, 5.134, 7.835], [9.358, 0.05, 8.687], [3.682, 5.298, 8.057], [0.218, 3.483, 5.282], [10.279, 6.094, 5.593], [7.656, 1.917, 5.356], [4.425, 6.664, 10.72], [0.829, 7.248, 12.418], [9.46, 7.288, 15.921], [3.107, 2.61, 11.0], [0.621, 7.326, 6.216], [3.913, 5.553, 9.646], [5.427, 2.579, 12.243], [5.263, 9.645, 10.117], [6.715, 9.278, 10.782], [2.228, 7.192, 6.005], [0.18, 8.785, 12.118], [4.264, 2.882, 6.166], [7.805, 0.562, 6.22], [8.265, 0.832, 7.765], [10.197, 1.094, 11.556], [6.968, 1.048, 14.502], [6.338, 5.275, 8.746], [6.435, 10.212, 6.216], [4.238, 3.925, 7.424], [1.766, 6.264, 11.556], [4.31, 6.599, 7.304], [1.409, 6.376, 9.993], [3.308, 7.849, 7.014], [1.673, 3.314, 11.189], [1.124, 7.749, 9.121], [9.736, 0.972, 9.981], [7.058, 3.302, 5.904], [8.122, 8.504, 10.502], [3.323, 6.668, 11.908], [5.545, 3.432, 5.287], [0.199, 7.421, 7.8], [7.113, 5.97, 16.463], [9.844, 7.199, 20.13], [7.516, 4.05, 10.329], [4.258, 3.687, 22.192], [0.376, 3.69, 23.667], [5.935, 8.83, 19.454], [3.077, 7.125, 18.043], [5.673, 5.442, 21.709], [3.143, 5.437, 21.904], [2.818, 0.186, 23.715], [4.456, 8.762, 18.068], [6.921, 1.936, 23.293], [0.466, 5.497, 19.583], [8.395, 5.438, 21.905], [6.922, 8.936, 23.293], [9.4, 5.435, 18.206], [1.777, 7.211, 19.575], [6.938, 3.8, 19.376], [8.067, 7.186, 23.716], [5.626, 3.69, 23.664], [5.67, 1.94, 21.707], [3.123, 3.729, 18.561], [1.672, 8.935, 23.294], [4.482, 3.729, 20.112], [9.747, 3.643, 20.03], [1.672, 5.436, 23.295], [4.259, 7.188, 22.194], [9.801, 8.785, 18.067], [0.006, 9.041, 13.842], [1.672, 1.936, 23.292], [0.376, 0.19, 23.666], [1.816, 0.198, 19.847], [9.509, 3.687, 22.192], [9.508, 7.189, 22.193], [0.376, 7.192, 23.669], [0.421, 1.941, 21.709], [9.847, 1.895, 18.076], [9.749, 0.15, 19.961], [8.381, 7.175, 17.592], [5.698, 5.497, 19.622], [3.144, 8.936, 21.905], [4.622, 2.19, 18.099], [8.597, 3.516, 18.276], [8.068, 0.186, 23.715], [1.749, 3.667, 19.977], [8.59, 0.052, 18.167], [7.259, 1.729, 17.833], [2.817, 7.184, 23.717], [3.144, 1.939, 21.903], [7.241, 9.003, 17.687], [8.394, 8.938, 21.904], [3.274, 0.212, 18.219], [2.818, 3.686, 23.718], [1.878, 9.22, 17.837], [9.508, 0.188, 22.191], [4.545, 7.182, 20.084], [5.956, 1.854, 19.575], [7.065, 0.08, 19.691], [4.257, 0.188, 22.192], [5.626, 0.191, 23.665], [0.423, 5.442, 21.71], [8.394, 1.938, 21.903], [5.625, 7.19, 23.668], [0.636, 8.935, 19.605], [0.422, 8.94, 21.709], [1.844, 5.247, 17.985], [4.548, 0.219, 19.897], [6.923, 5.436, 23.294], [5.673, 8.94, 21.71], [6.992, 6.998, 19.257], [8.467, 3.722, 16.274], [8.068, 3.686, 23.717], [0.708, 1.881, 19.634], [2.088, 1.997, 17.995], [9.385, 10.464, 16.086], [7.271, 2.772, 13.175], [8.554, 10.102, 14.092], [0.539, 8.704, 15.998], [4.939, 8.784, 15.568], [0.654, 10.374, 11.959], [0.392, 2.018, 15.779], [3.625, 5.585, 14.724], [4.057, 0.341, 16.32], [5.758, 1.75, 16.157], [6.006, 3.734, 15.278], [4.388, 5.438, 18.056], [10.337, 5.393, 14.661], [7.946, 4.789, 13.996], [2.558, 7.346, 16.133]]}, "structure_after_r2SCAN": {"cell_angstrom": [10.5, 10.5, 29.0], "elements": "O Si Si O O Si Si O O Si O O Si O O O O O Si O O O O O O O O O Si O O Si O O O Si Si O O O Si O O O Si O O Si O O Si Si Si O Si O O O O Si O O Si Si Si O Si Si O O O O O O Hf O Hf Hf O O O O Hf Hf O Hf O O O O O O Hf Hf O O Hf Hf O O Hf O O Hf Hf O O O O Hf Hf O O Hf O O Hf O O O O O Hf O O Hf O Hf O Hf O O O O Hf O O O Hf O O O O Hf O O Ho Ho Ho Tl O Tl Tl O Ho O O Tl O O", "tags": "0111010000010110100011110101010100000000111101111010001110010101110110011122112221212211122212112211221222211112112111221212121112222212112211211111111111111111", "positions_angstrom": [[0.079, 10.281, 7.634], [6.977, 4.149, 15.425], [7.006, 5.601, 10.14], [0.947, 3.596, 9.762], [1.404, 2.57, 7.43], [6.451, 3.594, 8.948], [5.028, 10.358, 6.999], [2.867, 2.865, 5.32], [10.083, 4.404, 7.654], [9.795, 4.608, 6.043], [2.537, 8.238, 8.403], [5.356, 2.576, 9.557], [1.362, 2.436, 5.809], [8.966, 8.626, 11.731], [4.606, 0.35, 10.899], [9.0, 10.304, 5.475], [8.047, 6.823, 10.064], [5.268, 10.115, 8.578], [1.043, 3.939, 8.23], [8.203, 4.44, 5.691], [8.668, 9.141, 9.062], [5.885, 6.098, 11.216], [0.562, 2.333, 11.923], [0.524, 8.62, 10.265], [4.459, 1.349, 6.695], [8.885, 1.061, 12.535], [0.972, 0.906, 5.419], [4.489, 8.165, 10.223], [0.024, 10.211, 5.997], [1.712, 4.636, 11.993], [4.045, 9.175, 6.466], [4.599, 1.999, 10.907], [6.815, 3.069, 7.474], [0.403, 8.743, 5.476], [2.076, 5.134, 7.835], [9.358, 0.05, 8.687], [3.682, 5.298, 8.057], [0.218, 3.483, 5.282], [10.279, 6.094, 5.593], [7.656, 1.917, 5.356], [4.43, 6.627, 10.725], [0.836, 7.174, 12.366], [9.226, 6.611, 15.72], [3.05, 2.512, 10.921], [0.621, 7.326, 6.216], [3.903, 5.522, 9.649], [5.373, 2.545, 12.165], [5.242, 9.598, 10.099], [6.71, 9.208, 10.72], [2.228, 7.192, 6.005], [0.174, 8.688, 12.014], [4.264, 2.882, 6.166], [7.805, 0.562, 6.22], [8.265, 0.832, 7.765], [10.203, 1.002, 11.57], [6.695, 0.607, 14.065], [6.262, 5.233, 8.72], [6.435, 10.212, 6.216], [4.238, 3.925, 7.424], [1.797, 6.196, 11.538], [4.31, 6.599, 7.304], [1.439, 6.344, 9.975], [3.308, 7.849, 7.014], [1.64, 3.24, 11.155], [1.142, 7.708, 9.106], [9.735, 0.923, 9.995], [7.058, 3.302, 5.904], [8.097, 8.427, 10.367], [3.338, 6.605, 11.914], [5.545, 3.432, 5.287], [0.199, 7.421, 7.8], [6.886, 5.084, 16.758], [9.537, 6.506, 19.478], [7.486, 4.005, 10.272], [4.029, 3.013, 21.668], [0.147, 3.016, 23.143], [5.719, 8.202, 19.0], [2.916, 6.496, 17.642], [5.444, 4.768, 21.185], [2.914, 4.763, 21.38], [2.589, -0.488, 23.191], [4.276, 8.134, 17.565], [6.692, 1.262, 22.769], [0.337, 4.774, 19.069], [8.166, 4.764, 21.381], [6.693, 8.262, 22.769], [9.368, 4.66, 17.678], [1.539, 6.555, 19.109], [6.761, 3.101, 18.97], [7.838, 6.512, 23.192], [5.398, 3.016, 23.14], [5.442, 1.266, 21.183], [2.939, 3.057, 18.062], [1.444, 8.261, 22.77], [4.283, 3.087, 19.588], [9.536, 2.956, 19.536], [1.443, 4.762, 22.771], [4.03, 6.513, 21.67], [9.666, 8.246, 17.623], [-0.131, 8.893, 13.694], [1.443, 1.262, 22.769], [0.147, -0.484, 23.142], [1.621, -0.431, 19.358], [9.28, 3.013, 21.669], [9.279, 6.515, 21.669], [0.147, 6.518, 23.145], [0.192, 1.267, 21.185], [9.6, 1.267, 17.59], [9.556, -0.482, 19.488], [8.36, 6.545, 17.593], [5.562, 4.832, 19.034], [2.916, 8.262, 21.381], [4.366, 1.493, 17.637], [8.368, 2.873, 17.774], [7.839, -0.488, 23.191], [1.552, 3.014, 19.474], [8.335, -0.566, 17.723], [6.982, 1.074, 17.335], [2.588, 6.51, 23.193], [2.915, 1.265, 21.38], [7.104, 8.27, 17.4], [8.165, 8.264, 21.38], [3.079, -0.445, 17.722], [2.589, 3.012, 23.194], [1.708, 8.543, 17.377], [9.279, -0.486, 21.667], [4.29, 6.484, 19.522], [5.738, 1.211, 19.094], [6.841, -0.524, 19.267], [4.028, -0.486, 21.668], [5.397, -0.483, 23.141], [0.194, 4.768, 21.186], [8.165, 1.264, 21.379], [5.396, 6.516, 23.144], [0.495, 8.347, 19.124], [0.194, 8.266, 21.185], [1.683, 4.601, 17.482], [4.331, -0.459, 19.408], [6.694, 4.762, 22.77], [5.444, 8.266, 21.186], [6.818, 6.402, 19.076], [8.204, 3.039, 15.732], [7.839, 3.012, 23.193], [0.472, 1.243, 19.12], [1.85, 1.344, 17.494], [8.977, 9.873, 15.737], [7.175, 2.505, 13.15], [8.289, 9.73, 13.75], [0.292, 8.031, 15.638], [4.481, 8.094, 14.931], [0.677, 10.286, 11.933], [0.261, 1.289, 15.28], [2.916, 4.522, 14.763], [3.762, -0.296, 15.811], [5.438, 1.116, 15.704], [5.691, 3.185, 15.123], [4.18, 4.771, 17.536], [9.871, 4.788, 14.412], [7.434, 4.637, 13.942], [2.36, 6.706, 15.685]]}, "notes_on_the_results": {"known_limit": "Where our DFT code holds a lanthanide's 4f shell in the core, it uses pslibrary's PAW files with an added f projector. That projector was set by agreement with VASP, so a repeat in VASP isn't wholly independent. "}, "run_times": ["melt and quench of 2 cells with the learned potential PET-MAD, 64 runs (160 atoms): 2,707 to 10,926 s each on 4 vCPUs (AMD EPYC, Intel Xeon).", "r²SCAN relaxation in our DFT code, 126 runs (160 atoms): 123 to 1,698 s each on 16 vCPUs (AMD EPYC, Intel Xeon).", "HSE06 single point in our DFT code, 4 runs (160 atoms): 469 to 783 s each on 16 vCPUs (AMD EPYC, Intel Xeon)."]}